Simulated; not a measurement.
{"formula": "NpHO", "space_group": "R-3m", "property": "electric field gradients and quadrupole couplings", "method": {"name": "r²SCAN", "program": "dft", "known_error": "In our tests on 74 crystals, none a known magnet or with a U, 83 quadrupole couplings lay typically 10% from the measured ones, but small ones can be far off, and in four salts with nearly degenerate d orbitals Fe's Mössbauer splittings were mostly 1.6 to 3 times too large."}, "notes": ["The gradients are for atoms at rest. Vzz is the tensor's principal value of largest size. A coupling is the size of eQVzz/h, for the isotope's tabulated quadrupole moment Q (Stone, IAEA, INDC(NDS)-0833, 2021).", "Spin–orbit coupling is left out, which can move the gradients at and beside Np. In our tests it moved some heavy elements' by next to nothing, and Bi's in Bi₂Se₃ by over half.", "The gradients are those of the magnetic state, whose order, uneven filling of the orbitals or slight distortion can give a site a gradient or an asymmetry that the structure's symmetry forbids. Where it makes a site's atoms differ, the largest is given. An NQR line leaves out the hyperfine field of that order, which would split it.", "Our tests had no ²H. Where water or a CH₃, NH₃ or NH₄ group turns, a measured coupling is an average, and can be far smaller.", "The remaining notes are on the crystal's structure and ground state.", "A partly filled 5f shell has several states in r²SCAN, and a calculation can end in one that is up to 0.1 eV per atom above the lowest, with another gap and another ranking of the magnetic orders.", "The ground state's moments on neptunium are the spins alone, without the orbital moments that spin–orbit coupling brings. The real moments on neptunium, and their order, may be quite different, or they may vanish.", "r²SCAN puts the filled 5f levels of neptunium too high and the empty ones too low, so the real gap may be much wider than r²SCAN's.", "With spin–orbit coupling a gap in r²SCAN is usually too narrow, so it needn't be nearer the real one than the gap without.", "r²SCAN can choose the wrong magnetic order, or give one to a crystal that really has none."], "caution": "The crystal's structure or ground state is in some doubt; see the notes after the results.", "values": {"sites": {"Np": {"Vzz_1e21_V_per_m2": null}, "O": {"Vzz_1e21_V_per_m2": 0.6, "asymmetry": 0.77, "Vzz_axis": "towards a neighbouring Np", "isotope": "17O", "quadrupole_coupling_size_MHz": 0.37, "highest_NQR_line_MHz": 0.102}, "H": {"Vzz_1e21_V_per_m2": 0.131, "asymmetry": 0.69, "isotope": "2H", "quadrupole_coupling_size_MHz": 0.0091, "highest_NQR_line_MHz": 0.0084}}}, "structure": {"cell": {"a": 3.898, "c": 19.152}, "sites": [["Np", "6c", 0, 0, 0.2458], ["O", "6c", 0, 0, 0.1207], ["H", "6c", 0, 0, 0.3697]], "relaxed_in": "r²SCAN", "starting_structure": "a calculated one, made by putting other elements into a structure from the Materials Project or the Crystallography Open Database and relaxing it with the learned potential PET-OMat"}, "ground_state": {"method": "r²SCAN", "program": "dft", "energy_above_hull_meV_per_atom": 0, "magnetic_order": "antiferromagnetic"}, "notes_on_the_results": {"notes": ["In 10²¹ V/m², Vzz comes out as +4.95 (asymmetry 0.19) at Np. That isn't given as a value, since the f shell may be partly filled, and this calculation can't be relied on for which of its orbitals are filled.", "By Löwdin's projections, O's p orbital along the axis of Vzz holds 1.61 electrons, and the two across it 1.62 each on average. These counts move charge from anions to cations, so they compare only between sites with like neighbours, and to about 0.03 electron. In our tests an imbalance of under 0.2 electron followed the gradient poorly.", "The remaining notes are on the crystal's structure and ground state.", "In its magnetic order, a distortion strains the crystal by up to 0.6% and shifts atoms by up to 0.05 Å, which is averaged out in the structure that is given."]}, "run_times": {"this_property": ["r²SCAN single point with electric field gradients (12 atoms, 256 k-points, spin-polarised): 29 s on 16 vCPUs (Intel Xeon).", "r²SCAN single point (12 atoms, 256 k-points, spin-polarised): 31 s on 16 vCPUs (Intel Xeon).", "Together these used 16 vCPU-minutes."]}}